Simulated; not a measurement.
{"formula": "CuSnVS4", "space_group": "Imma", "property": "band gap", "method": {"name": "HSE06, without phonons or spin–orbit coupling", "program": "dft", "known_error": "In our tests on 44 magnetic insulators of 3d metals, HSE06 missed the measured gap, mostly an edge of absorption, by 0.7 eV on average, and was usually too wide."}, "notes": ["Whether the gap is direct is judged in the zone of the magnetic cell, which is twice as large as the crystal's primitive cell and folds its bands.", "HSE06 can open a false gap in a magnetic chalcogenide, pnictide or intermetallic compound of V, Cr, Fe, Co or Ni that is really a metal, or make a real gap far too wide: in one of our tests three times the measured one.", "HSE06 with spin–orbit coupling isn't set up here for magnets.", "Spin–orbit coupling, which is left out, may change this gap.", "The remaining notes are on the crystal's structure and ground state.", "r²SCAN can give a metal moments that are too large, or that the real one lacks, and can choose the wrong order."], "caution": "The crystal's structure or ground state is in some doubt; see the notes after the results.", "structure": {"cell": {"a": 7.023, "b": 7.316, "c": 10.385}, "sites": [["Cu", "4e", 0, 0.25, 0.6328], ["Sn", "4a", 0, 0, 0], ["V", "4c", 0.25, 0.25, 0.25], ["S", "8h", 0, 0.0153, 0.2469], ["S", "8i", 0.2461, 0.25, 0.4874]], "relaxed_in": "r²SCAN", "starting_structure": "a calculated one from the Materials Project"}, "values": {"band_gap_eV": 0.74, "gap_type": "direct", "least_direct_gap_eV": 0.74, "band_gap_with_spin_orbit_eV": null}, "ground_state": {"method": "r²SCAN", "program": "dft", "energy_above_hull_meV_per_atom": 0, "band_gap_eV": 0.0, "band_gap_with_spin_orbit_eV": 0.0, "magnetic_order": "antiferromagnetic"}, "notes_on_the_results": {"notes": ["The structure was relaxed as a metal's, since r²SCAN leaves it no gap.", "The remaining notes are on the crystal's structure and ground state.", "The ground state's bands, in r²SCAN, touch or overlap only slightly, and that functional can close a real gap."]}, "run_times": {"this_property": ["HSE06 single point with band energies, 3 runs (28 atoms, 36 k-points, spin-polarised): from 1.7 min to 2.2 min (both of those: bands at 13 k-points) on 32 vCPUs (AMD EPYC), summing to 5.7 min.", "PBEsol+U single point, 2 runs (28 atoms, 4 k-points, spin-polarised): 12 to 15 s each on 4 vCPUs (AMD EPYC).", "PBEsol+U search for the lowest filling of the orbitals (28 atoms, 4 k-points, spin-polarised, light settings): 90 s on 4 vCPUs (AMD EPYC).", "Together these used 3.2 vCPU-hours."]}}